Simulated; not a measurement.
{"formula": "Ca2MgWO6", "space_group": "P2_1/c", "property": "Bader charges", "method": {"name": "r²SCAN, with Bader's analysis of the density", "program": "our DFT code", "known_error": "In our tests on over 100 crystals, our DFT code's and VASP's mean charges of an element differed by 0.01 e in the median, and by about 0.3 e at most, in perchlorates, where our DFT code's match a calculation with all the electrons."}, "notes": ["A Bader charge is not an oxidation state: in a salt it's usually smaller, and in an alloy it also counts how the atoms share the space.", "Our own script averages the atoms' charges, and gives any maximum of the density on a bond between two like atoms of a non-metal or metalloid to those atoms.", "The values leave out spin–orbit coupling.", "The remaining notes are on the crystal's structure and ground state.", "In a wide-gap oxide of Ti, V, Nb, Ta, Mo or W, the gap in r²SCAN is typically 0 to 15% below the measured edge of absorption, by our tests."], "structure": {"cell": {"a": 5.402, "b": 5.555, "c": 9.397, "beta": 124.95}, "sites": [["Ca", "4e", 0.2364, 0.0508, 0.7479], ["Mg", "2a", 0, 0, 0], ["W", "2d", 0.5, 0, 0.5], ["O", "4e", 0.1701, 0.1953, 0.4564], ["O", "4e", 0.2591, 0.7162, 0.451], ["O", "4e", 0.3481, 0.0276, 0.2595]], "relaxed_in": "r²SCAN", "starting_structure": "a measured one from the Crystallography Open Database"}, "values": {"mean_charges_e": {"Ca": 1.61, "Mg": 1.76, "W": 3.13, "O": -1.35}, "mean_basin_volumes_Å3": {"Ca": 11.4, "Mg": 4.5, "W": 8.4, "O": 13.3}}, "ground_state": {"method": "r²SCAN", "program": "our DFT code", "energy_above_hull_meV_per_atom": 0, "magnetic_order": "none"}, "run_times": {"this_property": ["Our DFT code, r²SCAN single point with Bader charges (20 atoms, 180 k-points): 9 s on 16 vCPUs (AMD EPYC)."]}}